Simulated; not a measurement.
{"formula": "Bi12SiO20", "space_group": "I23", "property": "orbital make-up of the electronic states", "method": {"name": "r²SCAN, with Löwdin's projections of the states", "program": "our DFT code", "known_error": "In our tests on 61 crystals, our DFT code and VASP agreed within 0.05 eV on a centre and 1 point on a share nine times in ten, but another choice of orbitals often changes a share by 10 to 60% of itself, and typically moves a centre by 0.1 eV, or by 0.3 for an early metal's d and 0.7 for a metal's p."}, "notes": ["Our DFT code projects the states on free atoms' orbitals, made orthogonal by Löwdin's method, and our own script averages over energy, so counts and shares are approximate.", "A shell's centre is the mean energy of the middle 80% of its filled states, over all its element's atoms, and its marks are the means around their 10% and 90% points. Its count includes its share of the bonds, so a formally empty shell has one too.", "What a shell has below the lowest energy that is counted, as in the 2s bands of N, O and F, is left out, so its count can be short.", "Energies are from the valence-band top, and states are counted down to −12 eV, or −17 for Bi 6s. A shell may have gaps between its marks, so its centre is a mean and needn't be a level. Weight in a distant band can pull a mark far out, and the centre too.", "The shares of the highest filled and the lowest empty state are means over any states that are degenerate with them. Those within 0.3 eV can differ, since a flatter band nearby can outweigh that state.", "The rest of the states lies in shells that aren't named, such as most elements' outer s, or in no orbital, as between the atoms.", "These states are calculated without spin–orbit coupling, which would split Bi 6p.", "The remaining notes are on the crystal's structure and ground state.", "A crystal with this formula and space group has been made, but this one began from another, predicted structure, and needn't have the same arrangement of atoms.", "With spin–orbit coupling a gap in r²SCAN is usually too narrow, so it needn't be nearer the real one than the gap without."], "caution": "The crystal's structure or ground state is in some doubt; see the notes after the results.", "structure": {"cell": {"a": 10.3}, "sites": [["Bi", "24f", 0.05, 0.1791, 0.3258], ["Si", "2a", 0, 0, 0], ["O", "8c", 0.092, 0.092, 0.092], ["O", "8c", 0.2388, 0.2388, 0.2388], ["O", "24f", 0.0081, 0.3665, 0.2525]], "relaxed_in": "r²SCAN", "starting_structure": "a calculated one from the Open Quantum Materials Database"}, "values": {"filled_shells": {"Bi 6s": {"electrons_per_atom": 1.7, "centre_eV": -8.16, "lower_mark_eV": -9.9, "upper_mark_eV": -1.2}, "Bi 6p": {"electrons_per_atom": 1.4, "centre_eV": -3.26, "lower_mark_eV": -5.0, "upper_mark_eV": -1.1}, "Si 3p": {"electrons_per_atom": 0.9, "centre_eV": -3.58, "lower_mark_eV": -4.8, "upper_mark_eV": -1.6}, "O 2p": {"electrons_per_atom": 5.0, "centre_eV": -2.32, "lower_mark_eV": -5.5, "upper_mark_eV": -0.6}}, "shares_within_0.3_eV_of_the_valence_band_top_percent": {"O 2p": 81, "Bi 6s": 11, "Bi 6p": 6, "the rest": 2}, "shares_within_0.3_eV_of_the_conduction_band_bottom_percent": {"Bi 6p": 67, "O 2p": 12, "Bi 6s": 4, "the rest": 17}, "shares_of_the_highest_filled_state_percent": {"O 2p": 82, "Bi 6s": 11, "Bi 6p": 6, "the rest": 1}, "shares_of_the_lowest_empty_state_percent": {"Bi 6p": 68, "O 2p": 9, "Bi 6s": 6, "the rest": 17}}, "ground_state": {"method": "r²SCAN", "program": "our DFT code", "energy_above_hull_meV_per_atom": 16, "magnetic_order": "none"}, "notes_on_the_results": {"notes": ["The remaining notes are on the crystal's structure and ground state.", "The crystal lies 16 meV per atom above another structure of this formula, a measured one (COD 1533225) in space group I23 too but with its atoms arranged differently.", "The ground state's band edges weren't searched for again with spin–orbit coupling, so its gap with that may be too wide.", "Without spin–orbit coupling, a wide gap in r²SCAN of an oxide of Bi is typically within about 10% of the measured edge of absorption."]}, "run_times": {"this_property": ["Our DFT code, r²SCAN single point with density of states (33 atoms, 4×4×4 k-mesh, 8×8×8 k-mesh for the density of states): 67 s on 16 vCPUs (AMD EPYC)."]}}